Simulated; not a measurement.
{"formula": "BiSnF5", "space_group": "C2/c", "property": "large polarons", "method": {"name": "r²SCAN, by Fröhlich's model and Feynman's solution of it, from the band masses, the Born charges and the vibrations at Γ", "program": "dft", "known_error": "In our tests on six simple semiconductors and halides, the electrons' coupling lay within 20% of the value that follows from measurements in five (listed by Devreese, arXiv:cond-mat/0004497) and was half of it in CuCl (whose measured phonon we took from memory), and holes, edges of d or f bands and compounds of Pb, Bi or Po weren't tested."}, "notes": ["Spin–orbit coupling is left out. Where an edge is made of the levels of Bi or Sn, other than s levels, it can change that carrier's mass severalfold, and the other values change with the mass.", "Masses are in electron masses, at the polar phonons' energy from each band edge, and α is the Fröhlich coupling. The model leaves out short-range forces, which can trap a carrier whatever its α.", "Here k is in the reciprocal vectors of the cell that is given.", "The remaining notes are on the crystal's structure and ground state.", "Without spin–orbit coupling, the gap in r²SCAN of a compound of Pb, Bi or Po can be far wider than the real one, as it is in PbTe and Bi₂Te₃.", "With spin–orbit coupling a gap in r²SCAN is usually too narrow, so it needn't be nearer the real one than the gap without."], "caution": "Some of these results are doubtful; see the notes after them.", "structure": {"cell": {"a": 9.002, "b": 7.538, "c": 8.737, "beta": 109.06}, "sites": [["Bi", "4a", 0, 0, 0], ["Sn", "4e", 0, 0.4839, 0.25], ["F", "4e", 0, 0.9211, 0.25], ["F", "8f", 0.0535, 0.2822, 0.108], ["F", "8f", 0.256, 0.07, 0.5847]], "relaxed_in": "r²SCAN", "starting_structure": "a calculated one from the Alexandria database"}, "values": {"electron_frohlich_coupling": null, "electron_polaron_binding_meV": null, "electron_polaron_mass_m_e": null, "hole_frohlich_coupling": null, "hole_polaron_binding_meV": null, "hole_polaron_mass_m_e": null, "mean_longitudinal_polar_phonon_meV": null}, "ground_state": {"method": "r²SCAN", "program": "dft", "energy_above_hull_meV_per_atom": 93, "magnetic_order": "none"}, "notes_on_the_results": {"notes": ["A vibration at Γ is imaginary, at 85i cm⁻¹, so the crystal would distort. That vibration's kinetic energy is 83% F and 12% Bi.", "ε∞ is 2.91. What follows is for the undistorted crystal, and leaves out any vibration that stays imaginary with the long wave's own field. By the others, 1/ε∞ − 1/ε₀, as a mean over directions, is 0.310. The longitudinal polar modes that screen most lie between 21 and 59 meV. Of all this, only ε∞ counts as a value.", "Electrons, at the zone-boundary point k = (1, 0, 0): the conductivity mass is 0.59, and α uses ⟨√m⟩² = 0.74. Summed over the polar modes, α is 5.79, and with a mean phonon of 36 meV the length √(ħ/2mω) is 11.9 Å. The polaron is bound by 234 meV, and its mass is 12. With the band's anisotropy, the coupling is taken to add to the polaron's mass as α = 7.44 would in a round band. By direction and band, the masses run from about 0.34 to 4.5 or more, so one mass stands for them only roughly. The polaron's binding and mass are unsure, since so strongly coupled a carrier may well trap itself and hop, which a large polaron's model doesn't describe. None of these numbers for the electrons counts as a value, since the crystal would distort, and since in r²SCAN another valley at Γ, or a flat stretch of the band, lies within 0.05 eV of their edge, and the model leaves that out.", "Holes, at a point near k = (0.27, 0, −0.57): the conductivity mass is 1.3, and α uses ⟨√m⟩² = 1.7. Summed over the polar modes, α is 8.57, and with a mean phonon of 36 meV the length √(ħ/2mω) is 7.9 Å. The polaron is bound by 386 meV, and its mass is 350. With the band's anisotropy, the coupling is taken to add to the polaron's mass as α = 11.90 would in a round band. By direction and band, the masses run from about 0.56 to 6.6 or more, so one mass stands for them only roughly. The polaron's binding and mass are unsure, since so strongly coupled a carrier may well trap itself and hop, which a large polaron's model doesn't describe. At 0.52 Å⁻¹ from this edge the band is still within 0.04 eV of it, where even the heaviest fitted mass would put it 0.16 eV away. So the band is flatter along that way than the model takes it to be, or has another valley there, and these carriers' values are rough. None of these numbers for the holes counts as a value, since the crystal would distort."]}, "run_times": {"this_property": ["r²SCAN DFPT Γ-point phonons, permittivity and Born charges with their ground state (14 atoms, 36 k-points, further k-points of its own for the field's response): 38 s on 16 vCPUs (AMD EPYC).", "r²SCAN single point with band energies, 2 runs (14 atoms, 36 k-points): 11 s (bands at 105 k-points) and 12 s (bands at 197 k-points) on 16 vCPUs (AMD EPYC).", "r²SCAN single point with band energies, 6 runs (14 atoms, 36 k-points): from 7 s (bands at 1 k-point) to 15 s (bands at 30 k-points) on 4 vCPUs (AMD EPYC), summing to 67 s.", "Together these used 21 vCPU-minutes."]}}